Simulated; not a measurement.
{"formula": "YNiGa2", "space_group": "Cmcm", "property": "dilute substitutional solute", "of": {"solute": "Sn"}, "method": {"name": "r²SCAN supercell, relaxed in a fixed cell and corrected for its strain", "program": "dft", "known_error": "In pure non-magnetic metals, plain r²SCAN missed 22 measured heats of solution by 0.13 eV on average and up to 0.5, 32 changes of volume by 0.6 Å³ and up to 3.8, with transition metals' the worst, and 18 bindings with a vacancy by 0.07 eV and up to 0.2, and all three heats at saturation were 0.3 to 0.7 eV too high; no compound was checked."}, "notes": ["One atom of Sn took the place of one of Ga or Y or Ni in a supercell of 48 atoms that repeats every 10.2 Å, and the atoms were relaxed in the fixed cell. Each of three unlike sites was calculated.", "The remaining notes are on the crystal's structure and ground state.", "A real form can lie above another if it is made at high pressure or temperature. DFT can also misrank two forms, as r²SCAN puts rutile above anatase, and hcp Co above bcc."], "structure": {"cell": {"a": 4.063, "b": 10.183, "c": 6.628}, "sites": [["Y", "4c", 0, 0.0684, 0.25], ["Ni", "4c", 0, 0.7879, 0.25], ["Ga", "8f", 0, 0.3504, 0.0551]], "relaxed_in": "r²SCAN", "starting_structure": "a measured one from the Crystallography Open Database"}, "values": {"replaces": "Ga", "heat_of_solution_from_its_element_eV": -0.53, "chemical_potential_of_the_replaced_atom_for_that_heat_from_its_element_eV": -0.81, "heat_of_solution_at_saturation_eV": 0.13, "change_of_volume_Å3_per_solute_atom": 6.8}, "ground_state": {"method": "r²SCAN", "program": "dft", "energy_above_hull_meV_per_atom": 14, "magnetic_order": "none"}, "notes_on_the_results": {"notes": ["Its heat of solution on Ga is −0.53 eV, counted from grey Sn (space group Fd-3m), so dissolving it gives off heat. That is for the growth of the host that favours the solute most, with a chemical potential, counted from the element at 0 K, of −0.81 eV for Ga, in equilibrium with solid YNiGa from the Materials Project. The heat would be 0.82 eV on Y and 1.02 eV on Ni, in the growth that favours each. So those differences needn't be site preferences. The Sn prefers the site of Ga to that of Ni by 1.68 eV where the host is grown poorest in Ga, the site of Ga to that of Y by 1.01 eV where it is poorest in Y, and the site of Ga to that of Ni by 1.42 eV where it is poorest in Ni. At saturation the heat on Ga is 0.13 eV, with chemical potentials, counted from the elements at 0 K, of −0.32 eV for Sn and −0.47 eV for Ga, in equilibrium with solid Y₂Ni₃Ga₅ from Alexandria and solid YSn (structure by analogy). That heat depends on how stable solid Y₂Ni₃Ga₅ and solid YSn really are, for which only a predicted structure was used. The higher the heat at saturation, the less dissolves. r²SCAN puts grey tin about 0.1 eV too low beside the metal, which raises a heat that is counted from it.", "With the Sn on Ga, relaxing moves the nearest atoms: 3 Ni by 0.04 Å outwards on average; 1 Ga by 0.08 Å outwards. The Sn ends 0.11 Å off the site, and as nearest neighbours has 3 Ni at 2.56 Å, 2 Ga at 2.70 to 3.06 Å and 2 Y at 3.03 Å. By the cell's stress and the host's bulk modulus, each atom of Sn would swell the crystal by 6.8 Å³, or 39% of a mean atom's volume. For the fixed cell's strain, 0.01 eV has been taken off its energy there. This state has no moments, and no run started with one on the solute.", "On Y the Sn would change the volume by −3.5 Å³, and has 3 Ni at 2.64 to 2.93 Å and 10 Ga at 2.99 to 3.36 Å. On Ni it would change the volume by +15.7 Å³, and has 6 Ga at 2.71 to 2.78 Å and 3 Y at 2.99 to 3.15 Å.", "No site between the atoms was calculated. Each cell was relaxed again after the Sn had been pushed 0.3 Å off its place, so that no symmetry could hold it. That gained no more than 0.02 eV. A lower form may still have been missed. Zero-point motion and the entropy of vibrations are left out.", "The remaining notes are on the crystal's structure and ground state.", "The crystal lies 14 meV per atom above another structure of this formula, one built by analogy with a form of SmNiGa₂, in space group Cmmm."]}, "run_times": {"this_property": ["Choice of a supercell: 3 s on 16 vCPUs (AMD EPYC).", "r²SCAN single point, 9 runs: from 27 s (8 atoms, 1,152 k-points) to 2.1 min (48 atoms, 192 k-points) on 16 vCPUs, summing to 10 min.", "r²SCAN relaxation in a fixed cell, 9 runs (48 atoms, 3×3×3 k-mesh): from 32 s (6 steps) to 86 s (5 steps) on 16 vCPUs (AMD EPYC), summing to 7.6 min.", "Together these used 4.7 vCPU-hours.", "Its runs, timed or not, include those on the perfect crystal, but not any shared ones behind its elements' energies and its competing phases."]}}